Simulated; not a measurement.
{"formula": "Cu2C2N3H2Cl2", "space_group": "Imma", "property": "lattice thermal conductivity", "of": {"temperature_K": 300}, "method": {"name": "harmonic phonons by finite displacements in r²SCAN", "program": "Our DFT code for the forces and phonopy 4.13 for the interpolation, with our own scripts for the force constants and sums", "known_error": "In our tests of r²SCAN, 11 of 136 crystals with a measured structure had an imaginary mode, and in 7 crystals whose lowest mode was at 20i to 73i cm⁻¹, VASP's lay within 9 cm⁻¹ of it."}, "notes": ["The electrons are smeared by 0.15 eV, which weakens any anomaly that comes from the Fermi surface.", "The k-points can move a metal's low modes far: in our tests a denser mesh raised one by half in one metal, and made a large imaginary one real in another.", "The spectrum is that of this magnetic state, and weak moments that the real metal lacks could hide an instability.", "Wavevectors q are in the reciprocal axes of the conventional cell.", "The remaining notes are on the crystal's structure and ground state.", "r²SCAN binds monovalent Cu in halides too weakly against divalent Cu and the metal, by 0.3 to 0.5 eV for each Cu atom in our tests against measurement. So it makes the real CuCl, CuBr and CuI unstable, and halides with less Cu too stable.", "Without a U, r²SCAN can turn an insulating salt or complex with moments into a metal.", "r²SCAN can give a metal moments that are too large, or that the real one lacks, and can choose the wrong order."], "caution": "Some of these results are doubtful; see the notes after them.", "values": {"conductivity_W_per_m_K": null}, "structure": {"cell": {"a": 6.732, "b": 7.097, "c": 12.119}, "sites": [["Cu", "4c", 0.25, 0.25, 0.25], ["Cu", "4e", 0, 0.25, 0.7174], ["C", "8i", 0.1574, 0.25, 0.4898], ["N", "4e", 0, 0.25, 0.5586], ["N", "8i", 0.1011, 0.25, 0.3854], ["H", "8i", 0.19, 0.25, 0.9839], ["Cl", "8h", 0, 0.0035, 0.1738]], "relaxed_in": "r²SCAN", "starting_structure": "a measured one from the Crystallography Open Database"}, "ground_state": {"method": "r²SCAN", "program": "our DFT code", "energy_above_hull_meV_per_atom": 150, "magnetic_order": "ferromagnetic", "kind_of_order_is_decided_in_this_method": false}, "notes_on_the_results": {"notes": ["No conductivity was calculated, since the Boltzmann equation needs every phonon to be real.", "The imaginary modes weren't calculated again with more k-points, although too few can make one where the bands are steep.", "There are imaginary modes at 4 of the 5 wavevectors that were calculated. The lowest calculated mode is 91i cm⁻¹ at the zone-boundary point q = (0, 0, 1). It has 99% of its kinetic energy on Cl, and moves the atoms mostly along a. Cl moves furthest. So in r²SCAN the crystal would distort at 0 K, but that functional can invent such a mode in a magnetic metal. In our test it gave a stable ferromagnet (hcp Co) a mode of about 250i cm⁻¹ in two codes, where PBEsol has a real one at 266 cm⁻¹.", "The remaining notes are on the crystal's structure and ground state.", "The magnetic order is undecided, since the lowest states are too close to rank with confidence."]}, "run_times": {"this_property": ["Our DFT code, r²SCAN single point, 95 runs (spin-polarised): from 18 s (22 atoms, 128 k-points) to 1.9 min (44 atoms, 64 k-points) on 16 vCPUs, summing to 2.0 h.", "phonopy, phonon spectrum and thermal properties from given force constants (22 atoms): 2 s on 4 vCPUs (AMD EPYC).", "phonopy, phonon density of states from given force constants (22 atoms): 2 s on 4 vCPUs (AMD EPYC).", "Together these used 31 vCPU-hours."]}}